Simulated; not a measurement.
{"formula": "AuSbS2", "space_group": "R-3m", "property": "effective masses", "method": {"name": "r²SCAN+rVV10 without spin–orbit coupling or phonons, as the bare bands' conductivity masses, averaged over each edge's carriers at 300 K", "program": "The DFT code and BoltzTraP2 26.3.1", "known_error": "In our tests against HSE06 with spin–orbit coupling, r²SCAN's mean masses were 8% off for the electrons of 12 semiconductors and 13% off for the holes of nine, which were mostly too light."}, "notes": ["A carrier's mass is the harmonic mean over directions.", "The distance to the next band is the least at one k-point, among the states within 0.1 eV of the edge.", "Spin–orbit coupling on its heavy atoms can change the masses markedly.", "Coordinates of k are in the reciprocal axes of the conventional cell.", "The remaining notes are on the crystal's structure and ground state.", "Without spin–orbit coupling, a narrow gap in r²SCAN+rVV10 of a compound of Sb, Te, Hg or Tl can be too wide as well as too narrow."], "caution": "The crystal's structure or ground state is in some doubt; see the notes after the results.", "structure": {"cell": {"a": 4.031, "c": 22.321}, "sites": [["Au", "3a", 0, 0, 0], ["Sb", "3b", 0, 0, 0.5], ["S", "6c", 0, 0, 0.1015]], "relaxed_in": "r²SCAN+rVV10", "starting_structure": "a calculated one from the Alexandria database"}, "values": {"electron_mass_mₑ": 0.28, "electron_masses_by_direction_mₑ": {"in the ab plane": 0.2, "along c": 1.9}, "electron_density_of_states_mass_mₑ": 0.39, "effective_density_of_conduction_states_at_300_K_per_cm3": 6.1e+18, "conduction_bottom_at": "Γ", "distance_to_the_next_conduction_band_eV": 1.12, "hole_mass_mₑ": 0.62, "hole_masses_by_direction_mₑ": {"in the ab plane": 0.83, "along c": 0.41}, "hole_density_of_states_mass_mₑ": 3.9, "effective_density_of_valence_states_at_300_K_per_cm3": 1.9e+20, "valence_top_at": "near k = (0.25, 0.27, 1.44)", "distance_to_the_next_valence_band_eV": 1.51}, "ground_state": {"method": "r²SCAN+rVV10", "program": "dft", "energy_above_hull_meV_per_atom": 138, "magnetic_order": "none"}, "notes_on_the_results": {"notes": ["The remaining notes are on the crystal's structure and ground state.", "Another structure of this formula, one built by analogy in space group C2/c, lies 92 meV per atom below the crystal."]}, "run_times": {"this_property": ["r²SCAN+rVV10 single point with band energies, 7 runs (4 atoms, 256 k-points): from 5 s (bands at 58 k-points) to 18 s (bands at 320 k-points) on 4 vCPUs, summing to 93 s.", "BoltzTraP2, band interpolation and Boltzmann transport (4 atoms, 2 bands, 698 irreducible k-points): 44 s on 4 vCPUs (AMD EPYC).", "Together these used 9.1 vCPU-minutes."]}}